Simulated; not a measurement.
{"step": "Ru(acac)3* + H* → Ru(acac)2* + Hacac*", "covered_by": "H*, 18 in the cell, or 11.2 a nm²", "abbreviations": {"Hacac": "acetylacetone (enol), C5H8O2", "acac": "acetylacetonate, C5H7O2"}, "face": "RuAl(100)", "about": "Part of a network of reactions for the thermal atomic layer deposition of RuAl on itself. The slab was cut from the crystal at rev-vdW-DF2's lattice (a = 2.993 Å), and is 8.8 Å thick, with its lowest 57% of atoms held and Al outermost. In rev-vdW-DF2 it had the lowest surface energy of 8 endings of 5 low-index faces that aren't polar, each in its smallest cell, at chemical potentials midway between those of the film's equilibria with its two neighbouring solids. In rev-vdW-DF2's tests of this slab with Cl, CO and an adatom, a finer k-mesh than the energies' moved an energy of adsorption by up to 0.02 eV (0.9%), a wider cell (where the site was the same) by 0.02 eV (0.9%), and more held layers by 0.02 eV (1.2%), where the percentages are of those energies' mean size.", "method": "Plane-wave PAW DFT in our DFT code. rev-vdW-DF2 made the structures and vibrations, from starts that learned potentials proposed, and r²SCAN+rVV10, optB88-vdW and RPBE are single points on those structures. optB88-vdW is close kin to rev-vdW-DF2, so their agreement shows little. RPBE has no dispersion, so it binds large fragments too weakly, to the slab and to each other. A star marks what is adsorbed. Energies are electronic, with no zero-point energy unless they say so. PET-MAD ran with D3 dispersion. The slab is Al72Ru54, with its lowest 72 atoms held, in a cell of 1.61 nm² by 30 Å, with a dipole correction. Its k-mesh is 2×2 shifted for structures and 3×3 for energies, which are extrapolated from a Gaussian smearing of 0.2 eV. Each energy had a search for lower electronic states. rev-vdW-DF2's also tested for a magnet, and the other methods have spin only where it found one. In a bond or a structure the slab's atoms are marked (s) and the layer's (l), and z is from the slab's highest atom under the layer alone. Atoms count as bonded within 1.22 times the sum of their covalent radii plus 0.1 Å, and hollows of different stacking aren't told apart. Wavenumbers are with the slab held still, so by the reduced mass the stretch of a bond to one of its atoms is too low, by up to about half where that atom is much the lighter. The layer is held still too, so the stretch of a heavy atom's bond to one of its light atoms can be several times too low. The layer's copies are spectators, and whatever the equation names is added to them. Every structure has that same count, which stay whole on the slab but are arranged anew, and its energy is taken against the layer alone, as its own search arranged it, which needn't be the lowest way. What is added can squeeze the spectators into the rest of a small cell, which can cost more than on a wide face at this coverage. Only a metal atom that is added, bare or in a complex, may bond to spectators, and not if one of its ligands is their like. Any other bond to one counts as another species, and so as another step. Whether such a layer would form, or last at a process's temperature, isn't tested here. Each reactant and product is at its lowest found, in a cell of its own with the whole layer. But Ru(acac)3* was sought by landing the free molecule, so a lower form may lie behind a barrier. A path may pass through such a form, and the values still count from the given one.", "the_layer_alone_in_rev-vdW-DF2": {"copies_by_their_bonds": {"H to 1 Ru": 10, "H to 1 Al": 8}}, "search": "The learned potential PET-MAD began 64 scans, and refined the lowest. Another search began from a low pose of Ru(acac)3* that DFT had relaxed. DFT tried only the lowest few paths, and a lower one may exist. Moves between sites, of the spectators too, are taken to be faster than the step.", "known_errors": ["Against 15 barriers of small molecules on Ru, Rh, Ir and NiAl, derived from measurements (three are those of functionals that match molecular beams, one of them RPBE), the mean absolute error was 0.41 eV (46% of the mean size) in rev-vdW-DF2, 0.50 (55%) in r²SCAN+rVV10, 0.35 (39%) in optB88-vdW and 0.16 (18%) in RPBE. On average rev-vdW-DF2 put the 7 from the gas 0.56 eV (77%) too low, the 5 splittings on the surface 0.29 eV (31%) too low and the 3 recombinations 0.28 eV (22%) too high. In rev-vdW-DF2, 29 differences between them of over 0.2 eV (0.87 on average) were 58% off, and 86% had the right sign. So rev-vdW-DF2 missed our pass mark (0.2 eV and 25%, with differences under 50% off and 85% right in sign). RPBE met it. Trends between faces are barely tested. No measured case had a halogen, a precursor or a large ligand, or was on Mo or a silicide.", "In all 26 whole reactions that were checked against tabulated enthalpies (of metal halides, carbonyls and RuO₄), all four methods put the way from the gaseous precursor to the film too far uphill, by a mean 1.6 to 1.9 eV a molecule (47% to 57% of the mean size). Their spread doesn't show this error, and how it's shared among the steps is unknown.", "That check is of clean faces. Among spectators only two values were checked, water's binding among O on Ru and CO's barrier to burning among O on Rh (with 0.44 of a layer, against the measured 0.5), and the mean absolute error was 0.18 eV (20% of the mean size) in rev-vdW-DF2, 0.33 (37%) in r²SCAN+rVV10, 0.18 (21%) in optB88-vdW and 0.27 (30%) in RPBE. These are too few for a pass.", "A lower arrangement may exist. A fragment that is no step's reactant has seldom had such a start.", "Of 161 random states and tops on covered faces, a search twice as long from another seed found one lower by over 0.1 eV for 29 (18%), by 1.12 eV at most, and only a higher one for 25. It found one for 1 of the 2 that had none.", "In 14 random cases with no spin in the narrower cells, VASP's r²SCAN+rVV10 gave the saddles' heights over their two ends within 0.008 eV of this program's on average (1.0% of their mean size), and 0.04 eV at worst."], "outcome": "The top is a saddle that was converged on DFT's forces, with a negative curvature along its mode. DFT relaxations from its two sides gave the structures before and after it. Those could stop at 0.05 eV/Å, so either may be a shelf and no true minimum. It's the highest point of a path of several stages, not all of which DFT followed. ", "top_above_the_reactants_eV": {"covered": {"rev-vdW-DF2": 0.42, "r²SCAN+rVV10": 0.1, "optB88-vdW": 0.55, "RPBE": 1.06, "range": "0.96 eV, 180% of their mean size (0.45 eV without RPBE)"}}, "rates": {"about": "By transition-state theory, at kT/h over the highest in free energy of the top and the two sides, with no tunnelling, diffusion or count of equivalent paths. Where two fragments meet, a constant is per site, and is to be multiplied by both coverages. The adsorbate's atoms vibrate harmonically on a rigid slab, with imaginary modes and those under 50 cm⁻¹ raised to that, which understates the entropy of what is loosely bound. They leave out the layer's own vibrations and the entropy of its arrangements. The products apart have no energy here, so no rise to them is counted.", "°C": [200, 300, 400], "forward": {"rev-vdW-DF2_zero_point_change_to_the_top_eV": -0.02, "rev-vdW-DF2_prefactor_over_the_top_at_300_°C_per_s": "1.2e+12", "log10_rate_constant_per_s": {"rev-vdW-DF2": [7.7, 8.5, 9.0], "r²SCAN+rVV10": [11.2, 11.3, 11.5], "optB88-vdW": [6.4, 7.4, 8.1], "RPBE": [1.0, 2.9, 4.3], "range": [10.2, 8.4, 7.2], "range_without_RPBE": [4.8, 3.9, 3.4]}}}, "in_rev-vdW-DF2": {"apart": {"Ru(acac)3*": "O to 2 Al (×2); O to 1 Al (×2)", "H*": "H to 1 Al"}, "along_the_path": {"before": {"eV_against_the_top_on_the_structures_mesh": -0.03, "parting_Ru1–O43_Å": 2.27, "forming_O43–H44_Å": 2.65, "bonded": "O to 1 Al (×4); H to 1 Ru"}, "top": {"eV_against_the_top_on_the_structures_mesh": 0.0, "parting_Ru1–O43_Å": 2.4, "forming_O43–H44_Å": 2.54, "bonded": "Ru to 1 Al; O to 1 Al (×4); H to 1 Ru"}, "after": {"eV_against_the_top_on_the_structures_mesh": -1.58, "parting_Ru1–O43_Å": 2.55, "forming_O43–H44_Å": 2.58, "bonded": "Ru to 4 Al and 1 Ru; C to 1 Al; O to 2 Al; O to 1 Al (×4); H to 1 Ru"}}, "at_the_top": {"bonds_to_the_slab_Å": {"Ru1–Al(s)": [3.15], "O7–Al(s)": [1.76], "O15–Al(s)": [1.9], "O35–Al(s)": [1.76], "O43–Al(s)": [1.77], "H44–Ru(s)": [1.67]}, "own_bonds_Å": {"Ru1–C6": 2.13, "C2–C6": 1.51, "Ru1–O7": 2.29, "C6–O7": 1.36, "C6–C8": 1.48, "C8–C10": 1.35, "C10–C11": 1.49, "Ru1–O15": 2.21, "C10–O15": 1.37, "C16–C20": 1.49, "Ru1–O21": 2.04, "C20–O21": 1.3, "C20–C22": 1.4, "C22–C24": 1.4, "C24–C25": 1.51, "Ru1–O29": 2.06, "C24–O29": 1.28, "C30–C34": 1.5, "C34–O35": 1.34, "C34–C36": 1.35, "Ru1–C38": 2.17, "C36–C38": 1.47, "C38–C39": 1.52, "C38–O43": 1.36}, "bader_charge_e": -3.04, "bader_charges_e": {"Ru1": 0.95, "C2": 0.03, "C6": 0.5, "O7": -1.32, "C8": -0.04, "C10": 0.48, "C11": -0.01, "O15": -1.29, "C16": -0.01, "C20": 0.69, "O21": -1.15, "C22": -0.04, "C24": 0.74, "C25": 0.02, "O29": -1.05, "C30": 0.02, "C34": 0.57, "O35": -1.38, "C36": -0.03, "C38": 0.5, "C39": 0.03, "O43": -1.33}, "work_function_eV": {"the_layer_alone": 5.0, "with_it": 4.07}, "wavenumbers_cm-1": "29 41 44 57 64 70 79 83 90 114 122 124 146 148 163 170 182 192 198 207 214 227 230 231 244 261 263 266 278 281 291 306 312 314 316 359 385 422 430 436 442 451 455 495 527 534 539 586 588 593 607 616 619 637 645 673 765 771 773 864 872 901 918 929 944 951 973 975 982 994 999 1006 1011 1011 1014 1016 1018 1113 1129 1180 1194 1196 1241 1252 1257 1289 1326 1335 1340 1347 1349 1352 1353 1373 1384 1393 1405 1409 1414 1415 1416 1419 1426 1428 1434 1443 1509 1516 1594 1632 1736 2833 2864 2922 2929 2931 2935 2951 2972 2979 3010 3011 3012 3031 3034 3045 3054 3061 3062 3066 3079 3108", "to_the_nearest_spectators_Å": ["H17–H(l) 1.90", "H18–H(l) 1.95", "H13–H(l) 2.04"], "structure_Å": "Ru1 0.00 0.00 2.35; C2 -0.58 -2.81 3.79; H3 -1.65 -2.58 3.66; H4 -0.46 -3.89 3.60; H5 -0.27 -2.60 4.82; C6 0.27 -2.07 2.79; O7 -0.26 -2.12 1.53; C8 1.73 -2.30 2.94; H9 2.08 -3.16 3.53; C10 2.62 -1.39 2.49; C11 4.09 -1.47 2.71; H12 4.39 -0.74 3.48; H13 4.68 -1.15 1.83; H14 4.41 -2.48 3.02; O15 2.14 -0.25 1.89; C16 -4.21 0.03 3.40; H17 -4.55 -0.84 2.82; H18 -4.51 0.93 2.84; H19 -4.69 0.03 4.39; C20 -2.72 0.00 3.52; O21 -2.04 0.04 2.41; C22 -2.15 -0.07 4.80; H23 -2.87 -0.11 5.62; C24 -0.80 -0.07 5.18; C25 -0.44 -0.10 6.64; H26 -0.03 0.87 6.94; H27 -1.31 -0.32 7.27; H28 0.34 -0.85 6.81; O29 0.22 -0.02 4.40; C30 3.92 3.32 2.98; H31 4.59 2.95 2.17; H32 4.22 4.37 3.13; H33 4.14 2.73 3.87; C34 2.48 3.22 2.59; O35 2.06 4.09 1.65; C36 1.65 2.32 3.16; H37 2.04 1.73 4.00; C38 0.22 2.10 2.87; C39 -0.72 2.72 3.88; H40 -1.77 2.46 3.69; H41 -0.45 2.46 4.91; H42 -0.61 3.81 3.78; O43 -0.26 2.27 1.61; H44 0.00 4.36 0.19; Al(s) -1.99 0.06 -0.10; Al(s) 0.11 -2.11 -0.19; Al(s) 2.20 0.02 0.01; Al(s) 2.19 4.21 -0.10; Al(s) 0.09 2.11 -0.12; Ru(s) 0.09 4.25 -1.47; H(l) -4.17 -2.20 1.55; H(l) -4.05 2.30 1.53; H(l) 6.27 0.09 1.50"}}, "notes": ["Some of the clean face's values are from a cell of another width.", "The clean face's top is no saddle.", "Where a top lies below the reactants or the products, the barrier is only the rise to the higher of those."], "doubts": ["Some of these results are doubtful; see the notes after them."], "notes_on_the_results": {"doubts": ["On a rigid slab the saddle has no imaginary mode, so its lowest one is left out of the rates."]}, "run_times": ["a search for a fragment's layers with the learned potential PET-MAD (164 atoms): 2,407 s on 16 vCPUs (Intel Xeon).", "anneals by molecular dynamics, and relaxations with a learned potential, and not DFT (144 atoms): 67 s on one shared H100.", "relaxations with a learned potential, and not DFT (144 atoms): 1 s on one shared H100.", "rev-vdW-DF2 relaxation of a slab in our DFT code, 4 runs (144 atoms): 61 to 116 s each on 16 vCPUs (AMD EPYC, Intel Xeon).", "rev-vdW-DF2 single point on a slab in our DFT code, with a search for lower electronic states, 4 runs (144 to 188 atoms): 57 to 515 s each on 16 vCPUs (AMD EPYC, Intel Xeon).", "a search for a fragment's poses with the learned potential PET-MAD (169 atoms): 2,971 s on 16 vCPUs (AMD EPYC).", "a search for a step's saddles with the learned potential PET-MAD, 3 runs (170 to 188 atoms): 7,586 to 9,448 s each on 16 vCPUs (AMD EPYC, Intel Xeon).", "a search for a fragment's poses among spectators with the learned potential PET-MAD (187 atoms): 1,027 s on 16 vCPUs (AMD EPYC).", "rev-vdW-DF2 search for a saddle and its ends in our DFT code, with the learned potential PET-MAD choosing the steps, 2 runs (188 atoms): 1,774 to 25,555 s each on 16 vCPUs (AMD EPYC).", "r²SCAN+rVV10 single point on a slab in our DFT code, with a search for lower electronic states, 2 runs (144 to 188 atoms): 275 to 398 s each on 16 vCPUs (AMD EPYC, Intel Xeon).", "optB88-vdW single point on a slab in our DFT code, with a search for lower electronic states, 2 runs (144 to 188 atoms): 104 to 157 s each on 16 vCPUs (AMD EPYC, Intel Xeon).", "RPBE single point on a slab in our DFT code, with a search for lower electronic states, 2 runs (144 to 188 atoms): 95 to 229 s each on 16 vCPUs (AMD EPYC, Intel Xeon).", "rev-vdW-DF2 relaxation of a held top in our DFT code, with the learned potential PET-MAD choosing the steps (188 atoms): 542 s on 16 vCPUs (Intel Xeon).", "rev-vdW-DF2 force constants of an adsorbate by finite differences in our DFT code, 8 runs (188 atoms): 1,041 to 2,551 s each on 16 vCPUs (AMD EPYC, Intel Xeon)."]}